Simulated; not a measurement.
{"property": "core-level binding energies and their shifts (XPS)", "surface": "bare RuAl(110)", "species": "GaMe3 (trimethylgallium), adsorbed whole. Its Ga is bonded to 1 Al and 2 Ru of the surface; 2 of its C are each bonded to 1 Ru of the surface.", "structure_from": "r²SCAN+rVV10 in our DFT code relaxed it, after a search with a learned potential. It's the lowest structure found in which the adsorbate stays whole, but the search also met a lower product of a reaction. In that functional it lies at -1.80 eV from the clean slab and the free adsorbate.", "series": ["Core levels after adsorption of compounds of Ga on bare RuAl(110), changing the ligands", "Core levels after adsorption of the compounds MMe3 on bare RuAl(110), changing the central atom M", "Core levels after adsorption of GaMe3 on bare silicides and aluminides, changing the compound"], "slab": "The slab was cut from the bulk crystal, with 4 atomic layers. The lowest 2 are held at the bulk's places. Here its cell has 32 Ru, 32 Al, Ga, 3 C and 9 H in all, on 1.00 nm², which makes 1.00 of the added species per nm².", "definition": "A binding energy is the energy that takes one electron out of that atom's core shell, with the other electrons relaxed and the nuclei held, as in the main line of an X-ray photoelectron spectrum (XPS). It counts from the Fermi level. For a shift from a gas, the clean face's work function is added. A shift is this line less the other, so that a positive one is a higher binding energy. Its initial-state part is the change in the depth of the shell's Kohn–Sham level without a hole, and its final-state part is the rest, which is negative where the hole is better screened. Satellites, multiplets and vibrations are left out.", "method": "Plane-wave PAW DFT in VASP 6.6.1, in r²SCAN, RPBE and PBEsol, all on that one structure, with a cutoff of 450 eV, real-space projectors, Gaussian smearing of 0.15 eV, a Γ-centred 3×3 mesh, and the Coulomb kernel cut off across the vacuum. The PAW files are Ru, Al_GW, Ga_d, C and H. Each energy is the difference of two self-consistent total energies, with and without the hole (ΔSCF). The hole is spherical and has no spin, and the rest of the core is frozen. The runs have no spin. The electron goes to the Fermi level. Our own classical correction, for a charge and its mirror image with the calculated dipole, takes out the repulsion of the hole's periodic images. Charges are Bader's, from critic2, and count the hole's own. They're only a rough guide to a shift, since a hole makes its atom's basin swell, and the border between two atoms of one element moves easily. So a species' gain of Bader electrons overstates what the hole draws from the slab, most of all where its atom is bonded to the surface. A bond here is a distance within about 0.4 Å of the sum of two covalent radii.", "scale": "The calculation gives only differences, so each functional is made to match one measured line of each element, which no shift depends on: Ga 2p3/2 at 1116.4 eV from the Fermi level in gallium (as given by the X-Ray Data Booklet); C 1s at 290.84 eV in CH4 gas (as given by Wang and Chong, 2025); Ru 3d5/2 at 280 eV from the Fermi level in ruthenium (as given by the X-Ray Data Booklet); Al 2p3/2 at 72.7 eV from the Fermi level in aluminium (as given by Preobrajenski et al., 2021).", "known_errors": "Our lab check was on faces of metals, clean and with atoms or small molecules. r²SCAN missed 19 measured shifts of the substrate's own top atoms by 0.07 eV on average, or 20% of their mean size (RPBE by 0.06 eV and PBEsol by 0.06 eV), and by 0.1 at most, and had the right sign in 15 of the 15 of 0.2 eV or more. It missed 34 binding energies by 0.20 eV on average, or 0.05% (RPBE by 0.26 eV and PBEsol by 0.27 eV), and by 0.7 at most. In a change of those from one species or surface to another it missed by 0.29 eV, or 23% of the changes' mean size. That met our own marks. It had no case like this one, with such a species on this sort of substrate, so these values' errors may be larger. The scale of Ga, Ru and Al is set in a metallic crystal, and carries over to other materials less well. On such scales r²SCAN's binding energies of gases were off from measurements by -0.1 to +0.1 eV for Sn, -1.2 to -0.3 eV for Ti, -1.1 to -0.3 eV for Cr, +0.3 to +0.4 eV for Fe and +0.2 to +0.9 eV for Co (at most 0.3%), and no other element was tested. A distance between such a line and another element's has that error too, and shifts between like compounds should be surer. On the molecules by which we chose the PAW files, r²SCAN's shifts differed on average from those of all-electron PySCF, whose whole core relaxes, by 0.04 eV for Ga (2%; 4 molecules; 0.29 eV in the final-state part alone), 0.05 eV for C (1%; 10 molecules; 0.03 eV in the final-state part alone), 0.34 eV for Ru (5%; 3 molecules; 0.07 eV in the final-state part alone) and 0.15 eV for Al (6%; 6 molecules; 0.09 eV in the final-state part alone). In tests on Al, Cu or Ru, a line moved by 0.02 eV on average and 0.07 at most with the holes twice as far apart, at the same coverage (6 holes, in PBEsol); by 0.01 eV on average and 0.02 at most with a finer k-mesh (6 holes, in PBEsol); by 0.04 eV on average and 0.14 at most with a cutoff of 600 eV and exact projectors (6 holes, in r²SCAN). At the top of a tall species the holes' distance moved one by 0.11 eV. No thicker slab of a metal was tested. No shift of a surface species from a free molecule was checked against measurements, and such a one also has the error of the face's vacuum level. The lines are for this coverage, and include the field of the species in the other cells. In three PBEsol tests outside metals, a quarter of the coverage moved a line by 0.14 to 0.37 eV, or 14 to 27% of the species' change to the vacuum level. A line also depends on its structure: bonds 0.02 Å shorter moved one molecule's Hf 4f by 0.22 eV.", "substrate": {"about": "Its own lines are of a hole in a supercell of 128 atoms of the bulk crystal, at the slab's calculated lattice. The scales' crystals have lattices of their own, so even a pure metal's line can differ a little from the one that sets its scale.", "binding_energy_eV": {"Ru 3d5/2": {"r²SCAN": 278.67, "RPBE": 278.71, "PBEsol": 278.68}, "Al 2p3/2": {"r²SCAN": 71.62, "RPBE": 71.71, "PBEsol": 71.67}}, "clean_face's_work_function_eV": {"r²SCAN": 4.75, "RPBE": 4.58, "PBEsol": 4.8}, "work_function_with_the_species_in_r²SCAN_eV": 4.38}, "lines": [{"line": "Ga 2p3/2", "atom": "Ga1", "which_is": "Ga in GaMe3, bonded to 3 C, and to 2 Ru and Al of the surface", "atoms_like_it_with_itself": 1, "bond_lengths_ang": {"C": [1.98, 2.02, 2.26], "surface Ru": [2.56, 2.63], "surface Al": [2.66]}, "height_over_the_clean_face's_outermost_heavy_atom_ang": 2.2, "binding_energy_eV": {"r²SCAN": 1116.17, "RPBE": 1116.16, "PBEsol": 1116.14}, "shifts": [{"from": "free GaMe3's Ga bonded to 3 C", "eV": {"r²SCAN": -2.24, "RPBE": -2.27, "PBEsol": -2.13}, "initial-state_part_in_r²SCAN_eV": 0.6, "final-state_part_in_r²SCAN_eV": -2.84}], "in_r²SCAN": {"bader_charge_without_and_with_the_hole_e": [0.89, 0.93], "species'_gain_of_bader_electrons_with_the_hole": 0.82, "correction_for_the_hole's_images_already_included_eV": -0.02}}, {"line": "C 1s", "atom": "C2", "which_is": "C in GaMe3, bonded to 3 H and Ga, and to Ru of the surface", "atoms_like_it_with_itself": 2, "bond_lengths_ang": {"H": [1.09, 1.09, 1.11], "Ga": [2.02], "surface Ru": [2.57]}, "height_over_the_clean_face's_outermost_heavy_atom_ang": 2.7, "binding_energy_eV": {"r²SCAN": 283.31, "RPBE": 283.39, "PBEsol": 283.45}, "shifts": [{"from": "free GaMe3's C bonded to 3 H and Ga", "eV": {"r²SCAN": -1.52, "RPBE": -1.59, "PBEsol": -1.42}, "initial-state_part_in_r²SCAN_eV": 1.14, "final-state_part_in_r²SCAN_eV": -2.66}], "in_r²SCAN": {"bader_charge_without_and_with_the_hole_e": [-0.41, -1.24], "species'_gain_of_bader_electrons_with_the_hole": 0.55, "range_of_the_like_atoms'_initial-state_shifts_from_this_one_eV": [0.0, 0.26], "correction_for_the_hole's_images_already_included_eV": -0.04}}, {"line": "C 1s", "atom": "C3", "which_is": "C in GaMe3, bonded to 3 H and Ga", "atoms_like_it_with_itself": 1, "bond_lengths_ang": {"H": [1.09, 1.09, 1.09], "Ga": [1.98]}, "height_over_the_clean_face's_outermost_heavy_atom_ang": 3.3, "binding_energy_eV": {"r²SCAN": 283.21, "RPBE": 283.29, "PBEsol": 283.31}, "shifts": [{"from": "free GaMe3's C bonded to 3 H and Ga", "eV": {"r²SCAN": -1.62, "RPBE": -1.68, "PBEsol": -1.57}, "initial-state_part_in_r²SCAN_eV": 0.51, "final-state_part_in_r²SCAN_eV": -2.13}], "in_r²SCAN": {"bader_charge_without_and_with_the_hole_e": [-0.43, -1.23], "species'_gain_of_bader_electrons_with_the_hole": 0.54, "correction_for_the_hole's_images_already_included_eV": -0.1}}, {"line": "Ru 3d5/2", "atom": "Ru4", "which_is": "surface Ru bonded to 6 Al and 4 Ru, and to C and Ga of the species", "atoms_like_it_with_itself": 2, "bond_lengths_ang": {"Al": [2.56, 2.6, 2.61, 2.61, 2.65, 2.67], "Ru": [2.91, 3.06, 3.1, 3.1], "species C": [2.57], "species Ga": [2.63]}, "height_over_the_clean_face's_outermost_heavy_atom_ang": 0.2, "binding_energy_eV": {"r²SCAN": 278.79, "RPBE": 278.82, "PBEsol": 278.81}, "shifts": [{"from": "the substrate's own line", "eV": {"r²SCAN": 0.13, "RPBE": 0.11, "PBEsol": 0.13}, "initial-state_part_in_r²SCAN_eV": 0.21, "final-state_part_in_r²SCAN_eV": -0.08}], "in_r²SCAN": {"bader_charge_without_and_with_the_hole_e": [-1.6, -1.43], "range_of_the_like_atoms'_initial-state_shifts_from_this_one_eV": [0.0, 0.07], "correction_for_the_hole's_images_already_included_eV": 0.0}}, {"line": "Al 2p3/2", "atom": "Al5", "which_is": "surface Al bonded to 6 Ru and 4 Al, and to Ga of the species", "atoms_like_it_with_itself": 1, "bond_lengths_ang": {"Ru": [2.5, 2.51, 2.58, 2.59, 2.61, 2.63], "Al": [2.84, 2.91, 2.97, 3.0], "species Ga": [2.66]}, "height_over_the_clean_face's_outermost_heavy_atom_ang": -0.1, "binding_energy_eV": {"r²SCAN": 71.77, "RPBE": 71.87, "PBEsol": 71.87}, "shifts": [{"from": "the substrate's own line", "eV": {"r²SCAN": 0.16, "RPBE": 0.17, "PBEsol": 0.2}, "initial-state_part_in_r²SCAN_eV": 0.33, "final-state_part_in_r²SCAN_eV": -0.17}], "in_r²SCAN": {"bader_charge_without_and_with_the_hole_e": [1.8, 0.28], "correction_for_the_hole's_images_already_included_eV": 0.0}}], "agreement_of_the_functionals": {"shifts_whose_sign_they_agree_on": 5, "shifts_whose_sign_they_disagree_on": 0, "their_mean_span": "0.09 eV, or 8% of the shifts' mean size"}, "clean_face's_top_atoms'_binding_energies_in_r²SCAN_eV": ["Ru bonded to 6 Al and 4 Ru, 0.0 Å deep: 278.53", "Al bonded to 6 Ru and 4 Al, 0.0 Å deep: 71.71", "Al bonded to 8 Ru and 6 Al, 2.1 Å deep: 71.68", "Ru bonded to 8 Al and 6 Ru, 2.1 Å deep: 278.81"], "structure": {"about": "In Å, with z along the outward normal. The atoms with lines are numbered, and the rest of the species and the slab's nearest atoms follow.", "cell_ang": [[11.907, 0.0, 0.0], [-5.954, 8.42, 0.0], [0.0, 0.0, 21.0]], "atoms": ["Ga1 0.00 0.00 0.00", "C2 -1.62 -1.07 0.55", "C3 0.31 1.58 1.15", "Ru4 -1.59 -0.67 -2.00", "Al5 -0.02 1.41 -2.25", "C 1.94 -1.12 0.28", "H 2.30 -2.15 0.29", "H 1.27 -1.14 1.16", "H 2.75 -0.45 0.57", "H 1.23 2.10 0.87", "H 0.38 1.28 2.20", "H -0.52 2.28 1.05", "H -2.46 -1.34 -0.14", "H -1.28 -2.02 0.96", "H -2.09 -0.45 1.31", "Ru 1.52 -0.70 -1.94", "Ru 1.46 1.40 -4.25", "Ru -1.53 1.40 -4.25", "Al -3.02 1.44 -2.16", "Ru 1.45 3.53 -2.17", "Ru -1.51 3.53 -2.17", "Al -3.01 -2.83 -2.19", "Al -0.04 -2.76 -2.18", "Al -3.01 5.59 -2.18", "Al -3.00 -0.69 -4.24", "Al -0.04 -0.69 -4.17", "Al -0.03 3.52 -4.26", "Ru -4.49 -0.70 -2.17", "Al 2.95 1.42 -2.18", "Ru -1.52 -2.79 -4.25", "Ru 4.43 -0.70 -2.17"]}, "run_times": ["the ground state of a slab in VASP, in PBEsol and then RPBE and then r²SCAN (77 atoms): 1,115 s on 16 vCPUs (AMD EPYC).", "a core hole of a slab in VASP, in PBEsol and then RPBE and then r²SCAN, 5 runs (77 atoms): 770 to 1,020 s each on 16 vCPUs (AMD EPYC)."]}